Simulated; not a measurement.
{"formula": "Ti6NiGa2", "space_group": "P-62m", "property": "altermagnetism and spin splitting", "method": {"name": "r²SCAN", "program": "dft", "known_error": "Its classing of a given order agreed with a second analysis for all 137 antiferromagnets in our tests, so it is as sure as the calculated order and structure."}, "notes": ["The remaining notes are on the crystal's structure and ground state.", "r²SCAN can give a metal moments that are too large, or that the real one lacks, and can choose the wrong order."], "values": {"is_altermagnet": false, "largest_spin_moment_within_a_sphere_μB": 0.79}, "structure": {"cell": {"a": 7.301, "c": 3.116}, "sites": [["Ti", "3f", 0.3972, 0, 0], ["Ti", "3g", 0.7441, 0, 0.5], ["Ni", "1a", 0, 0, 0], ["Ga", "2d", "1/3", "2/3", 0.5]], "relaxed_in": "r²SCAN", "starting_structure": "a calculated one from the Alexandria database"}, "ground_state": {"method": "r²SCAN", "program": "dft", "energy_above_hull_meV_per_atom": 0, "magnetic_order": "antiferromagnetic"}, "notes_on_the_results": {"notes": ["In the calculated order, spins are opposed in all of the Ti1–Ti1 pairs at 3.12 Å and in 2/3 at 3.88 Å. An element's sites are numbered as they come in the structure. The real crystal's pattern can be another.", "It isn't an altermagnet, since a translation takes one spin's atoms to the other's, which makes the two spins' bands the same at every k-point. None of the orders that were searched is one."]}}